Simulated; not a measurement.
{"formula": "Y6PtAg5", "space_group": "Cmmm", "property": "relaxed structure and formation energy", "method": {"name": "r²SCAN", "program": "dft", "known_error": "On alloys and other crystals with few anions or none in our tests, it missed measured formation enthalpies by 0.05 eV per atom and volumes by 1.5% on average. Its competing phases and elements may have used any of our builds. Put on one zero, their energies agreed within 0.13 meV per atom in nine of ten, but about one magnetic run in fifty ended in another state."}, "notes": ["A learned potential took the relaxation's first steps, and DFT finished it. No distortion of lower symmetry was looked for, except any that an order of spins or orbitals brings, so the crystal may be unstable against one.", "The values with spin–orbit coupling rest on a further run, with no atom moved. All the others leave it out.", "The hull is built from a list of measured and predicted phases of these elements, in the same method. Most of those were relaxed by a learned potential and then loosely by DFT, which in a few left the potential's cell as it was.", "In our tests the cohesive energies of 22 transition metals missed by 0.4 eV per atom on average, and a compound carries its elements' errors in proportion.", "The states at the Fermi level are averaged over about 0.1 eV.", "A label such as Y1 counts that element's sites, in the structure's order.", "The formation energy is relative to hcp Y (ferromagnetic in r²SCAN, unlike the real metal; the moments lower that metal by about 40 meV per Y atom), fcc Pt and fcc Ag.", "Our list of phases has no other structure of this formula, so none was compared."], "values": {"formation_energy_eV_per_atom": -0.494, "energy_above_hull_meV_per_atom": 5, "cohesive_energy_eV_per_atom": 4.22, "band_gap_eV": 0.0, "states_at_fermi_level_per_eV_per_atom": 0.57, "unenhanced_sommerfeld_coefficient_mJ_per_K2_per_mol_of_atoms": 1.35, "density_g_per_cm3": 7.54, "volume_Å3_per_atom": 23.28, "magnetic_order": "none", "formation_energy_with_spin_orbit_eV_per_atom": -0.492, "band_gap_with_spin_orbit_eV": 0.0, "states_at_fermi_level_with_spin_orbit_per_eV_per_atom": 0.57, "dimensions_of_bonding": 3, "is_polar": false, "nearest_neighbours_Å": {"Y–Pt": 3.03, "Y–Ag": 3.06}, "neighbours": {"Y1": "2 Pt at 3.07 Å, 6 Ag (4 at 3.16 and 2 at 3.18 Å) and 5 Y (1 at 3.46 and 4 at 3.53 Å)", "Y2": "1 Pt at 3.03 Å, 7 Ag at 3.06 to 3.20 Å and 6 Y at 3.53 to 3.71 Å", "Pt": "8 Y (4 at 3.03 and 4 at 3.07 Å) and 6 Ag (2 at 3.61 and 4 at 3.69 Å)", "Ag1": "8 Y (4 at 3.07 and 4 at 3.16 Å), 4 Ag at 3.59 Å and 2 Pt at 3.61 Å", "Ag2": "8 Y (2 at 3.06, 4 at 3.10 and 2 at 3.18 Å) and 4 Ag (2 at 3.41 and 2 at 3.61 Å)", "Ag3": "8 Y (4 at 3.13, 2 at 3.16 and 2 at 3.20 Å) and 6 Ag (2 at 3.59, 2 at 3.60 and 2 at 3.61 Å)"}, "lowest_mixture_of_other_formulas": [{"formula": "YAg", "space_group": "Pm-3m", "share_of_atoms": 0.667, "formation_energy_eV_per_atom": -0.323, "structure_is_from": "the Materials Project"}, {"formula": "Y2PtAg", "space_group": "P2_1/m", "share_of_atoms": 0.333, "formation_energy_eV_per_atom": -0.851, "structure_is_by_analogy": true}], "energy_above_that_mixture_meV_per_atom": 5}, "structure": {"cell": {"a": 5.073, "b": 15.251, "c": 7.223}, "sites": [["Y", "4k", 0, 0, 0.2393], ["Y", "8n", 0, 0.3387, 0.246], ["Pt", "2b", 0.5, 0, 0], ["Ag", "2c", 0.5, 0, 0.5], ["Ag", "4i", 0, 0.1753, 0], ["Ag", "4j", 0, 0.1664, 0.5]], "relaxed_in": "r²SCAN", "before_relaxation": {"source": "a calculated one from the Alexandria database", "space_group": "Cmmm", "cell": {"a": 5.099, "b": 15.39, "c": 7.245}, "sites": [["Y", "4k", 0, 0, 0.2392], ["Y", "8n", 0, 0.3389, 0.2459], ["Pt", "2b", 0.5, 0, 0], ["Ag", "2c", 0.5, 0, 0.5], ["Ag", "4i", 0, 0.1748, 0], ["Ag", "4j", 0, 0.1672, 0.5]]}}, "notes_on_the_results": {"notes": ["The relaxed crystal is itself among the listed phases, one from Alexandria.", "No lower state came from starting with parallel or opposed spins."]}, "run_times": {"relaxation_and_ground_state": ["The learned potential PET-MAD, first guess at the structure, which DFT may not use (12 atoms): 12 s on 4 vCPUs (Intel Xeon).", "r²SCAN single point, 9 runs (12 atoms): from 9 s (144 k-points, light settings) to 91 s (144 k-points, spin-polarised, light settings) on 4 vCPUs, summing to 7.2 min.", "r²SCAN single point, 3 runs: from 9 s (12 atoms, 320 k-points) to 21 s (24 atoms, 72 k-points, spin-polarised, light settings) on 16 vCPUs (AMD EPYC), summing to 43 s.", "r²SCAN relaxation, 2 runs (12 atoms, 4 steps): 9 s (144 k-points) and 14 s (320 k-points) on 16 vCPUs (AMD EPYC).", "r²SCAN single point with band energies (12 atoms, 160 k-points, bands at 152 k-points): 22 s on 16 vCPUs (Intel Xeon).", "r²SCAN single point with density of states (12 atoms, 72 k-points, 576-point k-mesh for the density of states): 11 s on 16 vCPUs (AMD EPYC).", "r²SCAN+SOC single point with density of states (12 atoms, 72 k-points, 576-point k-mesh for the density of states): 23 s on 16 vCPUs (AMD EPYC).", "Together these used 62 vCPU-minutes."]}}